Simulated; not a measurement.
{"formula": "Zn2Ti3O8", "space_group": "P4_332", "property": "point defect", "of": {"defect": "interstitial Ti"}, "method": {"name": "HSE06 supercell at one k-point, with the atoms held where r²SCAN left them after a search in PBEsol, and corrected for its size", "program": "VASP 6.6.1, with our DFT code for the band gap and the permittivities, and pydefect 0.10.1 for the correction", "known_error": "This sort of defect wasn't checked systematically, but donors' levels deeper than 0.1 eV were 0.3 eV from measured ones on average, and anion vacancies' 0.5 eV."}, "notes": ["Where Ti has a partly filled d or f shell, its levels are less sure, since its structures and spins come from semilocal functionals, and a hybrid too can misplace such a shell.", "Each charge's spin was chosen at a k-point that splits degenerate levels, and in PBEsol unless another came close there, so a higher one may be the true one. Only its likeliest places were calculated, so a lower one may have been missed. Only the nearest neighbours are listed, so longer bonds may be left out.", "The remaining notes are on the crystal's structure and ground state.", "In a wide-gap oxide of Ti, V, Nb, Ta, Mo or W, the gap in r²SCAN is typically 0 to 15% below the measured edge of absorption, by our tests."], "caution": "Some of these results are doubtful; see the notes after them.", "structure": {"cell": {"a": 8.375}, "sites": [["Zn", "8c", 0.2565, 0.2565, 0.2565], ["Ti", "12d", 0.125, 0.3628, 0.8872], ["O", "8c", 0.3916, 0.3916, 0.3916], ["O", "24e", 0.1071, 0.1397, 0.3911]], "relaxed_in": "r²SCAN", "starting_structure": "a calculated one from the Open Quantum Materials Database"}, "values": {"host_band_gap_eV": 4.42, "stable_charges": [4, 3, 2, 1, 0], "transition_levels": [{"charges": "+4/+3", "above_valence_band_eV": 2.95, "below_conduction_band_eV": 1.47}, {"charges": "+3/+2", "above_valence_band_eV": 3.7, "below_conduction_band_eV": 0.71}, {"charges": "+2/+1", "above_valence_band_eV": 3.92, "below_conduction_band_eV": 0.5}, {"charges": "+1/0", "above_valence_band_eV": null, "below_conduction_band_eV": null}]}, "ground_state": {"method": "r²SCAN", "program": "our DFT code", "energy_above_hull_meV_per_atom": 0, "magnetic_order": "none"}, "notes_on_the_results": {"notes": ["Charges from +4 to −2 were calculated, in a supercell of 104 atoms whose images lie 11.8 Å apart. There, at one mean-value k-point, away from Γ, VASP relaxed 17 defect structures with PBEsol, and then, with r²SCAN, the best at each charge that the defect held. A relaxation stops, often at its first step in the second functional, once it is predicted to gain under 4 meV more in the first or 8 meV in the second, and that gain is counted. One that runs out of steps may have up to 50 meV left. The size correction (after Kumagai and Oba) uses a static permittivity of 23.", "VASP then ran HSE06 on six of the defect's structures and on the perfect cell, with the atoms held. Those are the states that were stable in r²SCAN or might become so, with any other spin that lay lowest in PBEsol but that neither of the two could hold, and the hybrid hasn't tested any other charge. The valence-band top is the perfect cell's highest level, moved by r²SCAN's step from its k-point to the true top, and the gap of 4.4 eV is HSE06's by our DFT code.", "A carrier is widely spread in the hybrid. In so small a cell its exchange with itself and the size correction then make its level too deep, so that isn't settled.", "As the Fermi level rises through the gap, the defect's charge goes from +4 to +3, then +2, then +1, then 0. (+4/+3) lies 2.95 eV above the valence-band top and 1.47 eV below the conduction-band bottom. (+3/+2) lies 3.70 eV above the valence-band top and 0.71 eV below the conduction-band bottom. (+2/+1) lies 3.92 eV above the valence-band top and 0.50 eV below the conduction-band bottom. (+1/0) isn't settled, and came out 4.12 eV above the valence-band top and 0.29 eV below the conduction-band bottom. No negative state was found to be stable in the gap.", "Counting from the valence-band top, the study from r²SCAN's energies, in the same gap, has (+4/+3) at 3.05 eV; (+3/+2) at 3.34 eV; (+2/+1) at 4.20 eV; (+1/0) not settled.", "At a charge of +4, it has 6 O at 1.98 Å. At a charge of +3, with one unpaired electron and 78% of the atoms' spin on one Ti, it has 6 O at 1.99 to 2.04 Å. At a charge of +2, with two unpaired electrons and 44% of the atoms' spin on one Ti, it has 6 O at 2.04 Å. At a charge of +1, with three unpaired electrons, it has 6 O at 2.04 Å. At a charge of 0, with two unpaired electrons and 53% of the atoms' spin on four Ti, it has 6 O at 2.03 Å.", "At a charge of 0, HSE06 leaves a force of 1.1 eV/Å, net of any in the perfect cell, on an atom, so that state might gain up to some tenths of an eV by relaxing. At a charge of +1 and 0 a carrier has a wide orbital, which in so small a cell gains up to 0.11 eV too much by exchange with itself, so it may be bound that much less.", "The charge +2 is stable by only 0.11 eV, which is within this method's error, so it may not be stable at all. In such a compound of Ti, HSE06's gap may be too wide as well as too narrow, and the levels' depths err with it.", "The remaining notes are on the crystal's structure and ground state.", "Learned potentials relaxed some other structures of this formula and put them higher, and DFT didn't calculate them, so one may still be lower."]}, "run_times": {"this_property": ["Our DFT code, r²SCAN single point (52 atoms, 3×3×3 k-mesh): 46 s on 4 vCPUs (Intel Xeon Platinum 8259CL).", "Our DFT code, HSE06 single point with band energies (52 atoms, 3×3×3 k-mesh, bands at 1 k-point): 3.3 min on 32 vCPUs (AMD EPYC).", "Our DFT code, r²SCAN single point with band energies (52 atoms, 32 k-points, bands at 4 k-points): 13 s on 16 vCPUs (AMD EPYC).", "Our DFT code, r²SCAN DFPT Γ-point phonons, permittivity and Born charges with their ground state (52 atoms, 3×3×3 k-mesh, further k-points of its own for the field's response): 6.8 min on 4 vCPUs (AMD EPYC 9R45).", "pydefect, finite-size charge corrections, 22 runs: 2 to 3 s each on 4 vCPUs (AMD EPYC), summing to 57 s.", "Its runs, timed or not, include those on the perfect crystal, and the semilocal search for the defect's structures."]}}